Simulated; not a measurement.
{"formula": "Mg3CuZn8", "space_group": "R3m", "property": "optical response and colour of a metal", "method": {"name": "r²SCAN", "program": "dft", "known_error": "In our tests on 21 metals, its reflectance near 633 nm missed the measured one by 4 percentage points in the median, but by 19 to 28 in copper, TiN and AuAl₂, and in an earlier test by 38 in VN."}, "notes": ["The spectrum is that of independent particles, without local fields or spin–orbit coupling. The free electrons' damping isn't calculated, but taken as 0.1 eV. The transitions between bands are smeared by 0.1 eV, and their lifetimes, which would smooth peaks and dips, are left out.", "A reflectance is a flat surface's at normal incidence, and the colour is that of its mirror reflection in daylight. They and ε are means over polarisations. The film is free-standing and has that mean ε, and the sunlight is AM1.5G. The sphere is far smaller than the wavelength, and a value for a range is a mean over photon energy.", "The lowest plasmon is taken as the first energy at which ε₁ rises through zero with an ε₂ under 2, or under 5 if that zero is sharp. The strongest peak of energy loss can lie far higher. Over 8 eV ε₁ often grazes zero, so the plasmon can be many eV wide, and another zero could have counted. Its energy hasn't been tested against measurement."], "structure": {"cell": {"a": 5.067, "c": 24.826}, "sites": [["Mg", "3a", 0, 0, 0], ["Mg", "3a", 0, 0, 0.1268], ["Mg", "3a", 0, 0, 0.5063], ["Cu", "3a", 0, 0, 0.6288], ["Zn", "3a", 0, 0, 0.3146], ["Zn", "3a", 0, 0, 0.8149], ["Zn", "9b", 0.1662, 0.8338, 0.8997], ["Zn", "9b", 0.1677, 0.8323, 0.3965]], "relaxed_in": "r²SCAN", "starting_structure": "a calculated one from the Alexandria database"}, "values": {"unscreened_plasma_energy_of_free_electrons_eV": 5.98, "polarisation_of_plasmon_and_onset": "none, as they are those of the mean ε", "lowest_plasmon_eV": 12.26, "interband_onset_eV": null, "reflectance_percent": {"450 nm": 78, "550 nm": 78, "633 nm": 75, "650 nm": 74}, "permittivity_at_633_nm": {"ε1": -23, "ε2": 45}, "interband_ε2": {"0.5 eV": 50, "0.75 eV": 52, "1 eV": 71, "1.25 eV": 50, "1.5 eV": 41, "2 eV": 43, "3 eV": 12, "5 eV": 2.5}, "plasmonic_quality_−ε1/ε2_at_633_nm": 0.51, "colour_CIELAB": {"L*": 90, "a*": -1, "b*": -1, "C*": 1}, "sunlight_absorbed_by_an_opaque_piece_percent": 25, "daylight_through_a_10_nm_film_percent": 10, "width_of_hyperbolic_range_eV": 0.0, "absorption_of_a_small_sphere_in_water_um2_per_um3": {"400 to 700 nm": 6.9, "700 to 1350 nm": 2.7}, "mean_interband_ε2_from_800_to_2500_nm": 54}, "ground_state": {"method": "r²SCAN", "program": "dft", "energy_above_hull_meV_per_atom": 54, "magnetic_order": "none"}, "notes_on_the_results": {"notes": ["The free electrons' plasma energy is 5.98 eV (5.9 across c and 6.0 along c). With the transitions between bands, the lowest plasmon lies at 12.26 eV, where the mean ε₁ rises through zero and ε₂, with the free electrons' part, is 0.63.", "Up to 8 eV, the mean ε₂ of the transitions between bands has a local peak of 71 at 1.0 eV. It is already over 1 at 0.3 eV, the lowest energy that is looked at, so no onset is given. A clear window, in which it stays under 1 just above the plasmon, is looked for only where the plasmon lies under 5 eV.", "The absorption of a small sphere of it in water has no strong, clear peak between 0.5 and 5 eV, but rises to 94 μm² per μm³ by 5 eV. The sphere's plasmon needs ε₁ near −3.5 and a small ε₂."]}, "run_times": {"this_property": ["r²SCAN single point with independent-particle optics (12 atoms, 392 k-points, 130 bands, k·p interpolation between the k-points): 98 s on 4 vCPUs (AMD EPYC)."]}}